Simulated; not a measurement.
{"formula": "Sc2Pt3In2", "space_group": "C2/m", "property": "electric field gradients and quadrupole couplings", "method": {"name": "r²SCAN", "program": "dft", "known_error": "These runs use's own PAW data, which differ from the ground state's."}, "notes": ["The gradients are for atoms at rest. Vzz is the tensor's principal value of largest size. A coupling is the size of eQVzz/h, for the isotope's tabulated quadrupole moment Q (Stone, IAEA, INDC(NDS)-0833, 2021). A site's number counts its element's sites in the structure's order.", "Spin–orbit coupling is left out, which can move the gradients at and beside Pt and In. In our tests it moved some heavy elements' by next to nothing, and Bi's in Bi₂Se₃ by over half."], "caution": "Some of these results are doubtful; see the notes after them.", "values": {"sites": {"Sc": {"Vzz_1e21_V_per_m2": -2.52, "asymmetry": 0.3, "isotope": "45Sc", "quadrupole_coupling_size_MHz": 13.4, "highest_NQR_line_MHz": 2.85}, "Pt1": {"Vzz_1e21_V_per_m2": 6.52, "asymmetry": 0.12, "Vzz_axis": "at 82° to its shortest bond (to In)"}, "Pt2": {"Vzz_1e21_V_per_m2": 4.89, "asymmetry": 0.65, "Vzz_axis": "at 29° to its shortest bond (to Sc)"}, "In": {"Vzz_1e21_V_per_m2": 10.3, "asymmetry": 0.44, "isotope": "115In", "quadrupole_coupling_size_MHz": 193, "highest_NQR_line_MHz": 31.6}}}, "structure": {"cell": {"a": 7.854, "b": 4.592, "c": 8.011, "beta": 107.18}, "sites": [["Sc", "4i", 0.1295, 0, 0.375], ["Pt", "2a", 0, 0, 0], ["Pt", "4i", 0.2318, 0, 0.7279], ["In", "4i", 0.3845, 0, 0.1381]], "relaxed_in": "r²SCAN", "starting_structure": "a calculated one from the Alexandria database"}, "ground_state": {"method": "r²SCAN", "program": "dft", "energy_above_hull_meV_per_atom": 95, "magnetic_order": "none"}, "notes_on_the_results": {"notes": ["By Löwdin's projections in the DFT code, Pt1's d orbitals hold 9.11 electrons, and dxy + dx²−y² − (dxz + dyz)/2 − dz² is −0.01, with z along the axis of Vzz; Pt2's d orbitals hold 9.04 electrons, and dxy + dx²−y² − (dxz + dyz)/2 − dz² is −0.03, with z along the axis of Vzz. These counts move charge from anions to cations, so they compare only between sites with like neighbours, and to about 0.03 electron. A positive imbalance makes Vzz more positive, but uneven p orbitals, which aren't counted, often outweigh it.", "The gradient at Pt1 and Pt2 is what is left of large parts that cancel.", "At Sc and In, a coarser mesh of k-points may change the gradient by up to a quarter, or by 0.04 × 10²¹ V/m² where it is small.", "We haven't compared a gradient at Pt1 and Pt2 with measurement, so the known error doesn't cover it."]}, "run_times": {"this_property": ["r²SCAN single point with electric field gradients (7 atoms, 2,916 k-points): 56 s on 16 vCPUs (Intel Xeon).", "r²SCAN single point with electric field gradients on a coarser k-mesh as a check (7 atoms, 1,372 k-points): 2.4 min on 4 vCPUs (Intel Xeon).", "r²SCAN single point (7 atoms, 720 k-points): 13 s on 16 vCPUs (AMD EPYC).", "Together these used 28 vCPU-minutes."]}}